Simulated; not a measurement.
{"reaction": "SiH3(NEtMe) → SiH2 + HNEtMe", "what": "Reductive elimination of H–NEtMe from (ethylmethylamino)silane, in the gas", "ligands": {"NEtMe": "ethylmethylamido"}, "about": "Each species is calculated as one uncharged molecule in vacuum, in its lowest form found, whatever its form in a real solid, liquid or vapour. Molecules are chosen to fill series, and some have never been made.", "series": ["Reductive elimination of H–NEtMe from MH3(NEtMe), in the gas", "Reductive elimination of H–X from SiH3X, in the gas"], "method": {"program": "The DFT code, in Gaussian basis sets, with all electrons and scalar relativity (X2C).", "structures": "Shapes, conformers and spins were searched with the learned potential OrbMol-v2. The lowest few of each spin were then relaxed in PBE0-D3(BJ), which also gave the harmonic vibrations. That used x2c-TZVPPall on C and H, and the energies' basis on other atoms.", "energies": "Single points on those structures, each with a search for lower electronic states, in x2c-TZVPPall (quadruple zeta from K on) with added diffuse functions, and with no counterpoise correction. Open shells are unrestricted, and so is a singlet where that lowers it. Each species has the spin that is lowest in ωB97M-V, which is the main method. ωB97M(2) is a double hybrid.", "CCSD(T)": "On restricted Hartree–Fock orbitals, in x2c-TZVPPall, plus MP2's change on going to x2c-QZVPPall with added diffuse functions. Hf to Hg instead have cc-pwCVTZ-PP and cc-pwCVQZ-PP, with core potentials. The valence is correlated, with any shells just under it, and the rest is frozen. It isn't extrapolated to a complete basis.", "thermal_terms": "An ideal gas at 1 bar, of rigid rotors with PBE0-D3(BJ)'s unscaled harmonic vibrations. The entropy of modes under about 100 cm⁻¹ is damped by Grimme's formula. Only one conformer counts, so entropies and free energies of floppy molecules are rough. All the methods share these terms, and the spin–orbit shift.", "charges_and_bond_orders": "Intrinsic charges and spin populations come from the DFT code's own form of intrinsic atomic orbitals, and bond orders are Wiberg–Mayer indices in similar orbitals.", "spin_orbit_coupling": "Only degenerate radicals' first-order lowering is counted, from their PBE0 orbitals, or for a free atom from the DFT code's built-in PBE atom."}, "check_against_measurements": "This reaction counts as unchecked, as the check had too few cases like it. On 16 measured enthalpies of reductive elimination (of H2, CH4, SiH4 or a halogen, mostly from groups 13 and 14), ωB97M-V is off by a mean of 11 kJ/mol (3.7%), and passes the marks that were set beforehand.", "check_of_the_search": "Of 139 random reactions that were searched again, with 2.5 times the effort and other random starts, 0 of 263 species and 2 of 32 saddles came out over 4 kJ/mol lower. The largest fall in a barrier was 41 kJ/mol (13%). The reaction enthalpies moved by a mean of 0.1 kJ/mol (0.04%). That leaves out 1 whose repeat hadn't ended.", "products_less_reactants": {"enthalpy_at_298_K_kJ_per_mol": {"ωB97M-V": 266.1, "PBE0-D3(BJ)": 277.9, "r²SCAN-D4": 286.5, "ωB97M(2)": 271.2, "CCSD(T)": 268.8}, "agreement": "The 5 values agree on its sign. They span 20 kJ/mol, or 8% of ωB97M-V's.", "its_parts_kJ_per_mol": {"ωB97M-V electronic energy": 270.0, "spin–orbit shift": 0.0, "PBE0-D3(BJ) zero-point energy": -7.9, "heating to 298 K": 4.0}, "PBE0-D3(BJ)_entropy_at_298_K_J_per_mol_K": 155, "ωB97M-V_Gibbs_energy_at_1_bar_kJ_per_mol": {"298 K": 220, "500 K": 188, "700 K": 156}, "D3(BJ)_dispersion's_part_of_PBE0's_value_kJ_per_mol": 10.7}, "barrier": {"path": "One step, in the reactant's spin, in which a hydrogen moves from the centre to the ligand, which leaves. No other mechanism was searched, and one may be faster.", "search": "It's the lowest found in 24 tries with the learned potential OrbMol-v2, refined in PBE0-D3(BJ). Only the potential's own saddle, which lies close by, was followed downhill to both sides.", "check_against_measurements": "This reaction counts as unchecked, as the check had too few cases like it. A check on 9 measured activation energies (of β-hydride elimination from alkyls of B, Al and Ga, and of the decay of SiH4, Si2H6 and GeH4) missed its marks, as only 5 gave a saddle in PBE0. With ωB97M-V added for such saddles, 9 of the same cases give one, and ωB97M-V is off by a mean of 10 kJ/mol (6.3%), and most on Si2H6, whose saddle lies under its products. Its changes between like molecules are 83% off, and too few are clear for a verdict.", "from_the_separate_reactants_to_the_saddle_without_tunnelling": {"enthalpy_at_298_K_kJ_per_mol": {"ωB97M-V": 274.0, "PBE0-D3(BJ)": 259.1, "r²SCAN-D4": 253.4, "ωB97M(2)": 276.9, "CCSD(T)": 273.8}, "agreement": "The 5 values agree on its sign. They span 23 kJ/mol, or 9% of ωB97M-V's.", "its_parts_kJ_per_mol": {"ωB97M-V electronic energy": 282.5, "spin–orbit shift": 0.0, "PBE0-D3(BJ) zero-point energy": -7.8, "heating to 298 K": -0.6}, "PBE0-D3(BJ)_entropy_at_298_K_J_per_mol_K": -5, "ωB97M-V_Gibbs_energy_at_1_bar_kJ_per_mol": {"298 K": 276, "500 K": 276, "700 K": 277}, "D3(BJ)_dispersion's_part_of_PBE0's_value_kJ_per_mol": -1.0}, "saddle_in_PBE0-D3(BJ)": {"imaginary_wavenumber_cm⁻¹": 1542, "breaking": [{"bond": "Si–H", "length_Å": 1.602, "order": 0.62}, {"bond": "Si–N", "length_Å": 1.879, "order": 0.83}], "forming": [{"bond": "N–H", "length_Å": 1.404, "order": 0.33}], "moving_hydrogen's_intrinsic_charge_e": 0.15, "centre's_intrinsic_charge_e": 0.29, "atoms_Å": "Si 0.000 0.000 0.000; H 0.064 -1.371 -0.615; H -1.159 1.076 0.254; H 1.124 0.034 0.986; C -0.976 -1.319 3.128; C -1.395 0.027 2.565; N -1.510 0.026 1.117; C -2.662 -0.636 0.559; H -1.731 -2.084 2.942; H -0.037 -1.647 2.677; H -0.825 -1.253 4.207; H -0.659 0.788 2.839; H -2.352 0.343 2.994; H -2.599 -1.727 0.649; H -3.583 -0.292 1.039; H -2.721 -0.403 -0.510"}}, "rates": {"method": "Transition-state theory for this one path, with no tunnelling or recrossing. It's capped where the step or its reverse would outrun the collisions of hard spheres 5 Å across. It's the forward rate alone, in the high-pressure limit, so a small molecule at a reactor's pressure can be far slower, and a surface far faster. The rates aren't checked against measurements, and an error of 10 kJ/mol changes one 8-fold at 300 °C. The methods share their entropies, whose error can be tenfold too, and isn't in the spread.", "200 °C": {"log10_of_the_rate_per_s": {"ωB97M-V": -17.5, "PBE0-D3(BJ)": -15.8, "r²SCAN-D4": -15.2, "ωB97M(2)": -17.8, "CCSD(T)": -17.4}, "spread_across_methods_in_powers_of_ten": 2.6, "in_ωB97M-V": {"set_by": "the saddle", "ΔH_kJ_per_mol": 274, "log10_of_the_prefactor_of_exp(−ΔH/RT)_per_s": 12.7}}, "300 °C": {"log10_of_the_rate_per_s": {"ωB97M-V": -12.1, "PBE0-D3(BJ)": -10.7, "r²SCAN-D4": -10.2, "ωB97M(2)": -12.4, "CCSD(T)": -12.1}, "spread_across_methods_in_powers_of_ten": 2.1, "in_ωB97M-V": {"set_by": "the saddle", "ΔH_kJ_per_mol": 273, "log10_of_the_prefactor_of_exp(−ΔH/RT)_per_s": 12.8}}, "400 °C": {"log10_of_the_rate_per_s": {"ωB97M-V": -8.3, "PBE0-D3(BJ)": -7.2, "r²SCAN-D4": -6.7, "ωB97M(2)": -8.5, "CCSD(T)": -8.3}, "spread_across_methods_in_powers_of_ten": 1.8, "in_ωB97M-V": {"set_by": "the saddle", "ΔH_kJ_per_mol": 273, "log10_of_the_prefactor_of_exp(−ΔH/RT)_per_s": 12.9}}}, "species": [{"species": "SiH3(NEtMe)", "name": "(ethylmethylamino)silane", "formula": "C3H11NSi", "spin": "singlet", "starts_relaxed": {"by the learned potential": 24, "by DFT, until clearly higher": 3}, "in_PBE0-D3(BJ)": {"bonds_to_the_centre": [{"ligand": "H", "count": 1, "distances_Å": {"Si–H": 1.496}, "bond_order": 0.89, "relaxed_force_constant_N_per_m": 265, "ligand's_intrinsic_charge_e": -0.17}, {"ligand": "H", "count": 2, "distances_Å": {"Si–H": 1.486}, "bond_order": 0.94, "relaxed_force_constant_N_per_m": 279, "ligand's_intrinsic_charge_e": -0.14}, {"ligand": "NEtMe", "count": 1, "distances_Å": {"Si–N": 1.716}, "bond_order": 0.89, "relaxed_force_constant_N_per_m": 422, "ligand's_intrinsic_charge_e": -0.33}], "angles_degrees": {"H–Si–H": [107, 111], "H–Si–N": [108, 116]}, "centre's_charge_e": {"intrinsic": 0.78, "Bader": 2.82}, "dipole_moment_D": 1.12, "highest_filled_level_eV": -6.36, "orbital_gap_eV": 6.15, "zero_point_energy_kJ_per_mol": 356.1, "entropy_at_298_K_J_per_mol_K": 361, "strongest_harmonic_infrared_bands_[cm⁻¹,km/mol]": [[971, 323], [1238, 87], [2152, 170], [2215, 217], [2993, 72]], "atoms_Å": "Si 0.000 0.000 0.000; H 0.725 -1.274 -0.298; H -0.505 0.523 -1.296; H 0.982 0.931 0.613; C -0.967 -1.571 3.093; C -1.137 -0.176 2.508; N -1.332 -0.135 1.073; C -2.602 -0.643 0.613; H -1.845 -2.192 2.906; H -0.100 -2.073 2.658; H -0.823 -1.519 4.174; H -0.257 0.428 2.749; H -1.992 0.319 2.987; H -2.718 -1.727 0.747; H -3.422 -0.153 1.150; H -2.729 -0.429 -0.450"}}, {"species": "SiH2", "name": "silylene", "formula": "H2Si", "spin": "singlet", "spins_tried": ["singlet", "triplet"], "starts_relaxed": {"by the learned potential": 14, "by DFT, until clearly higher": 6}, "in_PBE0-D3(BJ)": {"bonds_to_the_centre": [{"ligand": "H", "count": 2, "distances_Å": {"Si–H": 1.525}, "bond_order": 0.98, "relaxed_force_constant_N_per_m": 239, "ligand's_intrinsic_charge_e": -0.12}], "angles_degrees": {"H–Si–H": [91]}, "centre's_charge_e": {"intrinsic": 0.23, "Bader": 1.36}, "dipole_moment_D": 0.16, "highest_filled_level_eV": -6.89, "orbital_gap_eV": 3.77, "zero_point_energy_kJ_per_mol": 30.5, "entropy_at_298_K_J_per_mol_K": 208, "strongest_harmonic_infrared_bands_[cm⁻¹,km/mol]": [[1009, 74], [2042, 479]], "atoms_Å": "Si 0.000 0.000 0.000; H -1.239 -0.856 0.246; H 0.580 -1.053 -0.939"}}, {"species": "HNEtMe", "name": "ethylmethylamine", "formula": "C3H9N", "smiles": "CCNC", "spin": "singlet"}], "run_times": ["search over shapes, conformers and spins, with the learned potential OrbMol-v2, 3 runs (3 to 16 atoms): 11 to 33 s each on 4 vCPUs (AMD EPYC).", "PBE0-D3(BJ) relaxations and vibrations, in the DFT code, 3 runs (3 to 16 atoms): 23 to 67 s each on 4 vCPUs (AMD EPYC, Intel Xeon).", "single points in four functionals, with PBE0's charges and bond orders, in the DFT code, 4 runs (3 to 16 atoms): 11 to 107 s each on 4 vCPUs (AMD EPYC).", "CCSD(T) in a triple-zeta basis, and MP2 in a quadruple-zeta one, in the DFT code, 2 runs (16 atoms): 63 to 69 s each on 16 vCPUs (AMD EPYC).", "CCSD(T) in a triple-zeta basis, and MP2 in a quadruple-zeta one, in the DFT code (3 atoms): 5 s on 4 vCPUs (AMD EPYC).", "CCSD(T) in a triple-zeta basis, and MP2 in a quadruple-zeta one, in the DFT code (13 atoms): 26 s on 8 vCPUs (AMD EPYC).", "search for the saddle point, with the learned potential OrbMol-v2 (16 atoms): 183 s on 4 vCPUs (AMD EPYC).", "PBE0-D3(BJ) saddle search and vibrations, in the DFT code (16 atoms): 118 s on 4 vCPUs (AMD EPYC)."]}